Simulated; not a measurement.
{"series": "Wet etching by HCl, with 3 further water molecules: Ge(SiH₃)–SiH₃, with H or OH on the centre", "what_changes": "the number of OH groups on the centre", "about": "These values are gathered from the members' own records, and the series may have further members that aren't given here. A pair of members is compared in the methods that have both. The methods disagree on it if two put it in opposite orders, each by more than any stated margin, and it's otherwise too close to tell if one is within that margin. Signs are counted likewise. A percentage is null where the mean size is within the margin. Agreement between methods doesn't show that they're right.", "quantities": [{"quantity": "the free-energy barrier at 25 °C, in kJ/mol, as the largest rise from the separate reactants, their complex or an intermediate", "methods_and_checks": ["Each cluster is a free molecule, whose name gives the bond that breaks after a dash, or as atoms 1 and 2 of its SMILES, and one step's rate isn't a film's etch rate. The functionals' values are def2-TZVPD single points by PySCF 2.15.1, in SMD water unless another continuum is named, on B3LYP-D4's structures, which a learned potential proposed, and with B3LYP-D4's vibrations. Any CCSD(T) is Psi4 1.11's DLPNO, with MP2's correction to the basis limit and ωB97M-V's solvation. The separate reactants are the cluster alone, and the etchant with its waters, each at 1 mol/L but for water, which is pure. Every method's barrier is along the path whose top is the lowest found by ωB97M-V, though it may start from a minimum beside that path, and every method's highest free energy is on that same path, which needn't be the lowest by the other methods. These calculations missed their check against measurements. ωB97M-V's barriers are 13 kJ/mol (17%) off on average for molecules in water, and order 49 of 53 clearly different pairs rightly, but its differences are about as far off as the measured ones are large. Against films' etch rates it's 27 kJ/mol (30%) off for Si, Ge and their compounds, and 44 (54%) too low for metals' oxides. It orders only 24 of 35 clear pairs of films rightly, and wrongly makes nitride faster than silica in dilute HF, and Ge slower than Si in H₂O₂.", "The etchant's parts start together, and the cost of bringing them together from a dilute bath is left out."], "members": [{"member": "GeH₂(SiH₃)–SiH₃", "note": "Direct. Its zero leaves out the coming together of Cl⁻ and H₃O⁺ from a dilute bath, whose free energy is +22 kJ/mol by ωB97M-V at 1 mol/L, from three waters round each.", "ωB97M-V": 152.5, "PBE0-D3(BJ)": 151.7, "r²SCAN-D4": 154.5, "LC-ωPBE-D3(BJ)": 159.1, "ωB97M-V in C-PCM": 162.2}, {"member": "Ge(SiH₃)(OH)₂–SiH₃", "note": "Direct. Its zero leaves out the coming together of Cl⁻ and H₃O⁺ from a dilute bath, whose free energy is +22 kJ/mol by ωB97M-V at 1 mol/L, from three waters round each.", "ωB97M-V": 151.8, "PBE0-D3(BJ)": 142.0, "r²SCAN-D4": 143.2, "LC-ωPBE-D3(BJ)": 157.9, "ωB97M-V in C-PCM": 164.5}], "agreement": {"margin": 4.0, "all methods": {"on_each_member's_sign": {"agree": 2, "disagree": 0}, "on_each_pair's_order": {"agree": 0, "disagree": 0, "too_close_to_tell": 1}}, "PBE0-D3(BJ) against ωB97M-V": {"on_each_member's_sign": {"agree": 2, "disagree": 0}, "on_each_pair's_order": {"agree": 0, "disagree": 0, "too_close_to_tell": 1}, "mean_difference": -5.3, "mean_absolute_difference_as_percent_of_the_mean_size": 3.5, "mean_absolute_difference_in_changes_between_members_as_percent_of_their_mean_size": null}, "r²SCAN-D4 against ωB97M-V": {"on_each_member's_sign": {"agree": 2, "disagree": 0}, "on_each_pair's_order": {"agree": 0, "disagree": 0, "too_close_to_tell": 1}, "mean_difference": -3.3, "mean_absolute_difference_as_percent_of_the_mean_size": 3.5, "mean_absolute_difference_in_changes_between_members_as_percent_of_their_mean_size": null}, "LC-ωPBE-D3(BJ) against ωB97M-V": {"on_each_member's_sign": {"agree": 2, "disagree": 0}, "on_each_pair's_order": {"agree": 0, "disagree": 0, "too_close_to_tell": 1}, "mean_difference": 6.35, "mean_absolute_difference_as_percent_of_the_mean_size": 4.2, "mean_absolute_difference_in_changes_between_members_as_percent_of_their_mean_size": null}, "ωB97M-V in C-PCM against ωB97M-V": {"on_each_member's_sign": {"agree": 2, "disagree": 0}, "on_each_pair's_order": {"agree": 0, "disagree": 0, "too_close_to_tell": 1}, "mean_difference": 11.2, "mean_absolute_difference_as_percent_of_the_mean_size": 7.4, "mean_absolute_difference_in_changes_between_members_as_percent_of_their_mean_size": null}}}, {"quantity": "the path's highest free energy above the separate reactants at 25 °C, in kJ/mol", "methods_and_checks": ["Each cluster is a free molecule, whose name gives the bond that breaks after a dash, or as atoms 1 and 2 of its SMILES, and one step's rate isn't a film's etch rate. The functionals' values are def2-TZVPD single points by PySCF 2.15.1, in SMD water unless another continuum is named, on B3LYP-D4's structures, which a learned potential proposed, and with B3LYP-D4's vibrations. Any CCSD(T) is Psi4 1.11's DLPNO, with MP2's correction to the basis limit and ωB97M-V's solvation. The separate reactants are the cluster alone, and the etchant with its waters, each at 1 mol/L but for water, which is pure. Every method's barrier is along the path whose top is the lowest found by ωB97M-V, though it may start from a minimum beside that path, and every method's highest free energy is on that same path, which needn't be the lowest by the other methods. These calculations missed their check against measurements. ωB97M-V's barriers are 13 kJ/mol (17%) off on average for molecules in water, and order 49 of 53 clearly different pairs rightly, but its differences are about as far off as the measured ones are large. Against films' etch rates it's 27 kJ/mol (30%) off for Si, Ge and their compounds, and 44 (54%) too low for metals' oxides. It orders only 24 of 35 clear pairs of films rightly, and wrongly makes nitride faster than silica in dilute HF, and Ge slower than Si in H₂O₂.", "The etchant's parts start together, and the cost of bringing them together from a dilute bath is left out."], "members": [{"member": "GeH₂(SiH₃)–SiH₃", "ωB97M-V": 152.5, "PBE0-D3(BJ)": 151.7, "r²SCAN-D4": 154.5, "LC-ωPBE-D3(BJ)": 159.1, "ωB97M-V in C-PCM": 162.2}, {"member": "Ge(SiH₃)(OH)₂–SiH₃", "ωB97M-V": 142.8, "PBE0-D3(BJ)": 138.5, "r²SCAN-D4": 142.2, "LC-ωPBE-D3(BJ)": 154.5, "ωB97M-V in C-PCM": 149.3}], "agreement": {"margin": 4.0, "all methods": {"on_each_member's_sign": {"agree": 2, "disagree": 0}, "on_each_pair's_order": {"agree": 1, "disagree": 0}}, "PBE0-D3(BJ) against ωB97M-V": {"on_each_member's_sign": {"agree": 2, "disagree": 0}, "on_each_pair's_order": {"agree": 1, "disagree": 0}, "mean_difference": -2.55, "mean_absolute_difference_as_percent_of_the_mean_size": 1.7, "mean_absolute_difference_in_changes_between_members_as_percent_of_their_mean_size": 36.1}, "r²SCAN-D4 against ωB97M-V": {"on_each_member's_sign": {"agree": 2, "disagree": 0}, "on_each_pair's_order": {"agree": 1, "disagree": 0}, "mean_difference": 0.7, "mean_absolute_difference_as_percent_of_the_mean_size": 0.9, "mean_absolute_difference_in_changes_between_members_as_percent_of_their_mean_size": 26.8}, "LC-ωPBE-D3(BJ) against ωB97M-V": {"on_each_member's_sign": {"agree": 2, "disagree": 0}, "on_each_pair's_order": {"agree": 1, "disagree": 0}, "mean_difference": 9.15, "mean_absolute_difference_as_percent_of_the_mean_size": 6.2, "mean_absolute_difference_in_changes_between_members_as_percent_of_their_mean_size": 52.6}, "ωB97M-V in C-PCM against ωB97M-V": {"on_each_member's_sign": {"agree": 2, "disagree": 0}, "on_each_pair's_order": {"agree": 1, "disagree": 0}, "mean_difference": 8.1, "mean_absolute_difference_as_percent_of_the_mean_size": 5.5, "mean_absolute_difference_in_changes_between_members_as_percent_of_their_mean_size": 33.0}}}, {"quantity": "the free energy of the whole reaction with the neutral reagent, between separate molecules with no explicit water at 25 °C, in kJ/mol", "methods_and_checks": ["Each cluster is a free molecule, whose name gives the bond that breaks after a dash, or as atoms 1 and 2 of its SMILES, and one step's rate isn't a film's etch rate. The functionals' values are def2-TZVPD single points by PySCF 2.15.1, in SMD water unless another continuum is named, on B3LYP-D4's structures, which a learned potential proposed, and with B3LYP-D4's vibrations. Any CCSD(T) is Psi4 1.11's DLPNO, with MP2's correction to the basis limit and ωB97M-V's solvation. The separate reactants are the cluster alone, and the etchant with its waters, each at 1 mol/L but for water, which is pure.", "Against eight measured equilibria, ωB97M-V's net reactions are 28 kJ/mol (109%) too favourable for the four in which HF replaces a borate's OH, and 6 (47%) off on average for the rest."], "members": [{"member": "GeH₂(SiH₃)–SiH₃", "ωB97M-V": -57.5, "PBE0-D3(BJ)": -46.0, "r²SCAN-D4": -50.9, "LC-ωPBE-D3(BJ)": -46.6, "CCSD(T)": -50.8, "ωB97M-V in C-PCM": -52.3}, {"member": "Ge(SiH₃)(OH)₂–SiH₃", "ωB97M-V": -79.7, "PBE0-D3(BJ)": -69.8, "r²SCAN-D4": -78.2, "LC-ωPBE-D3(BJ)": -68.9, "CCSD(T)": -74.4, "ωB97M-V in C-PCM": -77.3}], "agreement": {"margin": 4.0, "all methods": {"on_each_member's_sign": {"agree": 2, "disagree": 0}, "on_each_pair's_order": {"agree": 1, "disagree": 0}}, "PBE0-D3(BJ) against ωB97M-V": {"on_each_member's_sign": {"agree": 2, "disagree": 0}, "on_each_pair's_order": {"agree": 1, "disagree": 0}, "mean_difference": 10.7, "mean_absolute_difference_as_percent_of_the_mean_size": 15.6, "mean_absolute_difference_in_changes_between_members_as_percent_of_their_mean_size": 7.2}, "r²SCAN-D4 against ωB97M-V": {"on_each_member's_sign": {"agree": 2, "disagree": 0}, "on_each_pair's_order": {"agree": 1, "disagree": 0}, "mean_difference": 4.05, "mean_absolute_difference_as_percent_of_the_mean_size": 5.9, "mean_absolute_difference_in_changes_between_members_as_percent_of_their_mean_size": 23.0}, "LC-ωPBE-D3(BJ) against ωB97M-V": {"on_each_member's_sign": {"agree": 2, "disagree": 0}, "on_each_pair's_order": {"agree": 1, "disagree": 0}, "mean_difference": 10.8, "mean_absolute_difference_as_percent_of_the_mean_size": 15.8, "mean_absolute_difference_in_changes_between_members_as_percent_of_their_mean_size": 0.5}, "CCSD(T) against ωB97M-V": {"on_each_member's_sign": {"agree": 2, "disagree": 0}, "on_each_pair's_order": {"agree": 1, "disagree": 0}, "mean_difference": 6.0, "mean_absolute_difference_as_percent_of_the_mean_size": 8.7, "mean_absolute_difference_in_changes_between_members_as_percent_of_their_mean_size": 6.3}, "ωB97M-V in C-PCM against ωB97M-V": {"on_each_member's_sign": {"agree": 2, "disagree": 0}, "on_each_pair's_order": {"agree": 1, "disagree": 0}, "mean_difference": 3.8, "mean_absolute_difference_as_percent_of_the_mean_size": 5.5, "mean_absolute_difference_in_changes_between_members_as_percent_of_their_mean_size": 12.6}}}]}